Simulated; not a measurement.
{"fragment": "Si3H8", "formula": "Si3H8", "face": "tetragonal MoSi₂(112)", "about": "Part of a network of reactions for the thermal atomic layer deposition of MoSi2 on itself. The slab was cut from the crystal at rev-vdW-DF2's lattice (a = 3.215, c = 7.867 Å), and is 8.3 Å thick, with its lowest 57% of atoms held and Si outermost. In rev-vdW-DF2 it had the lowest surface energy of 19 endings of 9 low-index faces that aren't polar, each in its smallest cell, at chemical potentials midway between those of the film's equilibria with its two neighbouring solids. In rev-vdW-DF2's tests of this slab with Cl, CO and an adatom, a finer k-mesh than the energies' moved an energy of adsorption by up to 0.02 eV (1.8%), a wider cell (where the site was the same) by 0.03 eV (2.3%), and more held layers by 0.09 eV (7.4%), where the percentages are of those energies' mean size. Its outer atoms shift off their symmetric places, in patterns that lie within 0.02 eV a cell of one another. The film is taken to be this form of the crystal, though it may grow in another, or be amorphous.", "method": "Plane-wave PAW DFT. rev-vdW-DF2 made the structures and vibrations, from starts that learned potentials proposed, and r²SCAN+rVV10, optB88-vdW and RPBE are single points on those structures. optB88-vdW is close kin to rev-vdW-DF2, so their agreement shows little, and RPBE has no dispersion, so it binds large fragments too weakly. A star marks what is adsorbed. Each fragment is alone in its cell on a clean face, where a film that grows is crowded and rough. Energies are electronic, with no zero-point energy unless they say so. The slab is Mo24Si60, with its lowest 48 atoms held, in a cell of 1.24 nm² by 27.5 Å, with a dipole correction. Its k-mesh is 2×2 shifted for structures and 3×3 for energies, which are extrapolated from a Gaussian smearing of 0.2 eV. Each energy had a search for lower electronic states. rev-vdW-DF2's also tested for a magnet, and the other methods have spin only where it found one. Free molecules and solids were relaxed in rev-vdW-DF2 too, in cells and meshes of their own, and each method has one cutoff for them and the slab. Atoms count as bonded within 1.22 times the sum of their covalent radii plus 0.1 Å, and hollows of different stacking aren't told apart. Wavenumbers are with the slab held still, so by the reduced mass the stretch of a bond to one of its atoms is too low, by up to about half where that atom is much the lighter.", "search": "The learned potential PET-MAD relaxed 112 starts, which were made by bringing the free molecule down onto the face, so a form that lies behind a barrier isn't among them. It then tried 64 changes to the lowest. Another learned potential relaxed 144 more starts. DFT relaxed 5 of the proposed structures.", "known_errors": ["Against 9 binding energies of H, O and small molecules on Ru, Rh and Ir, derived from measurements, the mean absolute error was 0.33 eV (29% of the mean size) in rev-vdW-DF2, 0.49 (43%) in r²SCAN+rVV10, 0.33 (29%) in optB88-vdW and 0.29 (25%) in RPBE. In rev-vdW-DF2, all of them were too strong. RPBE's error is mostly that of NH₃ and two alkanes, which it binds too weakly or not at all. In rev-vdW-DF2, 7 differences between them of over 0.2 eV (0.61 on average) were 25% off, and 100% had the right sign. So rev-vdW-DF2 missed our pass mark (0.2 eV and 25%, with differences under 50% off and 85% right in sign). Trends between faces are barely tested. No measured case had a halogen, a precursor or a large ligand, or was on Mo or a compound.", "A random 75 early fragments were searched again, about three times as hard and from another seed. In rev-vdW-DF2 that found a state over 0.1 eV lower (3% of a mean formation energy) in 6 of them, by at most 0.8 eV. The larger ones among them had had about 50 to 65 starts on PET-MAD, where later ones have 112."], "adsorption_energy_eV": {"reaction": "Si3H8(g) → Si3H8*", "rev-vdW-DF2": -0.55, "r²SCAN+rVV10": -0.53, "optB88-vdW": -0.64, "RPBE": 0.28, "range": "0.92 eV, 184% of their mean size (0.11 eV without RPBE)", "signs": "differ, but only by RPBE's"}, "formation_energy_eV": {"reaction": "3 SiH4(g) → Si3H8* + 2 H2(g)", "rev-vdW-DF2": -0.39, "r²SCAN+rVV10": -0.34, "optB88-vdW": -0.45, "RPBE": 0.48, "range": "0.93 eV, 224% of their mean size (0.11 eV without RPBE)", "signs": "differ, but only by RPBE's"}, "desorption": {"about": "Whole, by detailed balance with an ideal gas, assuming that every collision sticks with no barrier, on 15 sites a nm². It may react sooner. The adsorbate's atoms vibrate harmonically on a rigid slab, with imaginary modes and those under 50 cm⁻¹ raised to that, which understates the entropy of what is loosely bound.", "°C": [200, 300, 400], "rev-vdW-DF2_zero_point_change_on_adsorbing_eV": 0.01, "free_energy_of_adsorption_at_10_Pa_eV": {"rev-vdW-DF2": [0.68, 0.92, 1.16], "r²SCAN+rVV10": [0.7, 0.94, 1.18], "optB88-vdW": [0.58, 0.83, 1.07]}, "log10_rate_constant_per_s": {"rev-vdW-DF2": [11.2, 12.0, 12.6], "r²SCAN+rVV10": [11.4, 12.2, 12.7], "optB88-vdW": [10.1, 11.2, 11.8], "range": [1.3, 1.0, 0.9]}, "unbound_at_this_structure_or_too_weakly_bound_for_a_rate_in": ["RPBE"]}, "in_rev-vdW-DF2": {"bonded": "no bond to the slab", "bonds_to_the_slab_Å": "none, and the nearest contact is 3.06 Å", "own_bonds_Å": {"Si1–H2": 1.5, "Si1–H3": 1.5, "Si1–H4": 1.5, "Si1–Si5": 2.35, "Si5–H6": 1.5, "Si5–H7": 1.5, "Si5–Si8": 2.35, "Si8–H9": 1.5, "Si8–H10": 1.5, "Si8–H11": 1.5}, "bader_charge_e": -0.06, "bader_charges_e": {"Si1": 1.93, "Si5": 1.28, "Si8": 1.91}, "work_function_eV": {"clean": 4.58, "with_it": 4.53}, "largest_move_of_a_slab_atom_Å": 0.03, "wavenumbers_cm-1": "31 35 43 58 70 97 101 130 157 325 370 403 418 446 535 556 665 675 832 847 888 894 903 909 914 2109 2114 2120 2123 2127 2137 2142 2147", "poses_and_their_eV_above_it_on_the_structures_mesh": [["no bond to the slab", 0.0], ["no bond to the slab", 0.03]], "structure_Å": "Si1 0.00 0.00 3.37; H2 0.44 -0.10 4.80; H3 1.21 0.23 2.52; H4 -0.61 -1.31 2.97; Si5 -1.55 1.76 3.17; H6 -2.53 1.65 4.29; H7 -2.31 1.68 1.89; Si8 -0.48 3.85 3.36; H9 0.72 3.93 2.47; H10 -0.03 4.06 4.77; H11 -1.42 4.96 2.99"}, "run_times": ["a search for a fragment's poses with the learned potential PET-MAD (95 atoms): 628 s on 16 vCPUs (AMD EPYC).", "relaxations with a learned potential, and not DFT (95 atoms): 16 s on one shared H100.", "rev-vdW-DF2 relaxation of a slab, 6 runs (84 to 95 atoms): 23 to 223 s each on 16 vCPUs (AMD EPYC).", "rev-vdW-DF2 single point on a slab, with a search for lower electronic states, 3 runs (84 to 95 atoms): 18 to 217 s each on 16 vCPUs (AMD EPYC).", "r²SCAN+rVV10 single point on a slab, with a search for lower electronic states, 2 runs (84 to 95 atoms): 122 to 123 s each on 16 vCPUs (AMD EPYC).", "optB88-vdW single point on a slab, with a search for lower electronic states, 2 runs (84 to 95 atoms): 34 to 55 s each on 16 vCPUs (AMD EPYC).", "RPBE single point on a slab, with a search for lower electronic states, 2 runs (84 to 95 atoms): 23 to 31 s each on 16 vCPUs (AMD EPYC).", "rev-vdW-DF2 force constants of an adsorbate by finite differences in the DFT code, 2 runs (95 atoms): 324 to 370 s each on 16 vCPUs (AMD EPYC)."]}